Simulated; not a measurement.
{"capacitor": "A film of polar (Pca2₁) HfO₂ (001), 8 cation planes thick, at the polar bulk's lattice, between Re(0001) electrodes", "model": "It's a periodic stack at 0 K, which starts as one domain with abrupt, coherent interfaces, though the search may move their outermost anions. One slab of the electrode joins the film's top to the next image's bottom, which shorts the capacitor. The cell's area is 26.2 Å², each plane has 2 of the film's cations, and the electrodes are strained onto it. Unless a change is named, the film starts stoichiometric, with each face ending in half of a plane of O, one for each outermost cation. Polarisation is counted from the cubic fluorite's, with every O kept between its two planes of cations.", "method": "Plane-wave PAW DFT in VASP 6.6.1 at 520 eV, with 6 irreducible k-points, Gaussian smearing of 0.15 eV and no spin. For each face the learned potential PET-MAD proposed structures, from a basin-hopping search of the registry and the outermost atoms' places, at one orientation of the electrode. Where it found several low ones, they were ranked by three DFT steps each, in a film of 6 cation planes whose middle was held as in the bulk. The whole stack's atoms and its third cell vector were then relaxed in r²SCAN+rVV10, with PET-MAD proposing the steps. Every other method is a single point on that structure. A barrier is the distance from the Fermi level to the film's band edge, extrapolated to its outermost cations along the straight line of the electrostatic potential at its middle's atoms, whose slope is the field. In a polar (001) fluorite that line is fitted with a tail from each face, which falls to 31% a plane, so its field is the one that the middle would have without the faces' distortions. r²SCAN+rVV10's edges are those of a crystal that repeats the film's middle, on a Γ-centred mesh and without spin–orbit coupling. Each other method's edges are those, moved by its difference from r²SCAN+rVV10 in the bulk. r²SCAN+rVV10, PBEsol, LDA and RPBE, whose gaps are too small, are each self-consistent in the whole stack, as is TASK, whose gap is wider. The values with HSE06's edges keep r²SCAN+rVV10's potential and Fermi level in the stack. The polarisation is the Berry phase of the crystal that repeats the middle, and the displacement field adds the electrons' response to the film's field, by PBEsol's optical permittivity. A layer's offset is null where it lacks a fifth or more of the bulk's anions. A contact is a pair within 1.2 times the sum of its covalent radii, and isn't a bond where anions lie between two metals.", "known_errors": "These ideal interfaces miss our marks against measured ones, which are rough, oxidised and full of defects. Our 52 barriers with HSE06's edges are a mean of 0.6 eV (28%) off, counting three that we couldn't calculate as wholly wrong, and their changes between electrodes 0.47 eV (94%), with 71% of signs right. In GaN the Fermi level always came out too near the valence band, by up to 1.2 eV. In our own tests, HSE06 in the whole stack differed from its edges alone by a mean of 0.15 eV, and by up to 0.7 (25%). An electrode twice as thick moved two stacks' barriers by up to 0.07 eV (3%), and Quantum ESPRESSO matched VASP's PBEsol barriers to a mean of 0.01 eV (under 1%). The barriers' changes on switching also miss our mark. Eight are a mean of 0.7 eV (130%) from measured ones, which is worse than guessing no change. SrRuO₃'s screening length on BaTiO₃ is 2.1 and 3.4 times two measured ones. An electrode twice as thick moved two stacks' changes by 0.05 eV (14 and 10%). Faces of nearly the same energy can have very different barriers, and the search can miss a lower one. Between HfO₂, Hf₀.₅Zr₀.₅O₂ and ZrO₂ on one electrode, beyond the usual shift between those films, 30% of the barriers differed by over 0.25 eV (14% of their mean), and the worst by 2.5 eV, which can reverse the change on switching. So such a difference may come from the face that was found, and not from the film or electrode.", "numerical_checks": "The relaxation took 7 DFT points, and left a largest force of 0.027 eV/Å. With the faces' tails fitted, r²SCAN+rVV10's voltage across the film, as the top's barrier less the bottom's, is 1.35 V, where a plain line gives 1.07. A single point with spin ended with no moment over 0.05 µB. A finer k-mesh moves PBEsol's barriers by up to 0.012 eV (0.3% of its gap), and the voltage across the film from 1.264 to 1.250 V (by 1%).", "doubts": ["The electrode is strained by up to 5.3%."], "the_film's_bulk": {"lattice": "stress-free", "atoms_in_its_cell": 12, "that_cell's_r²SCAN+rVV10_edges_A": [5.221, 5.012, 5.035], "angles_deg": [90.0, 90.0, 90.0], "gaps_eV": {"r²SCAN+rVV10": 4.95, "PBEsol": 4.36, "LDA": 4.28, "RPBE": 4.54, "TASK": 5.82, "HSE06": 6.12}, "the_polar_phase's_r²SCAN+rVV10_polarisation_across_the_film_uC_per_cm2": 54.8, "its_PBEsol_optical_permittivity": 5.0}, "the_electrodes": {"crystal": "hcp Re", "face": "Re(0001)", "r²SCAN+rVV10_bulk_a_b_c_A": [2.756, 2.756, 4.456], "principal_strains_to_fit_the_film_percent": [5.0, -5.3], "atomic_planes": 6, "atoms_in_its_first_plane": {"Re": 4}}, "on_switching": {"about": "The downward state is the upward one inverted. Each polarity has its own lowest interfaces, so these include any change in their bonding or registry, which a real electrode may not follow. The effective screening length is ε₀ times the barrier's change over the displacement field's, and is negative where that bonding outweighs the imperfect screening.", "either_electrode": {"electron_barrier_with_the_polarisation_pointing_away_less_towards_it_eV": {"r²SCAN+rVV10": -1.35, "PBEsol": -1.26, "LDA": -1.23, "RPBE": -1.28, "TASK": -1.44, "the_methods_agree_in_sign": "yes", "PBEsol_on_a_finer_k-mesh": -1.25}, "r²SCAN+rVV10_effective_screening_length_A": -0.087}}, "polarised_upwards": {"outcome": "It stays polar, with 119% of the bulk's polarisation across its middle.", "between_the_outermost_cation_planes_A": 17.48, "barriers_at_the_bottom_and_top_eV": {"HSE06's edges on r²SCAN+rVV10's line-up": {"for_electrons": [1.89, 3.24], "for_holes": [4.32, 2.97]}, "r²SCAN+rVV10": {"for_electrons": [1.47, 2.82], "for_holes": [3.57, 2.22]}, "PBEsol": {"for_electrons": [1.25, 2.51], "for_holes": [3.21, 1.95]}, "LDA": {"for_electrons": [1.18, 2.41], "for_holes": [3.2, 1.97]}, "RPBE": {"for_electrons": [1.36, 2.64], "for_holes": [3.28, 2.0]}, "TASK": {"for_electrons": [1.91, 3.36], "for_holes": [4.0, 2.56]}, "PBEsol_on_a_finer_k-mesh": {"for_electrons": [1.26, 2.51], "for_holes": [3.2, 1.95]}}, "upward_field_in_the_film_MV_per_cm": {"r²SCAN+rVV10": 7.7, "PBEsol": 7.2, "LDA": 7.0, "RPBE": 7.3, "TASK": 8.3}, "r²SCAN+rVV10_in_the_middle": {"upward_polarisation_of_its_structure_at_no_field_uC_per_cm2": 65.1, "upward_displacement_field_uC_per_cm2": 68.5, "strain_across_the_film_percent": -0.5}, "r²SCAN+rVV10_cation_planes_from_the_bottom": {"height_A": [0.0, 2.49, 5.01, 7.52, 10.03, 12.53, 15.01, 17.48], "cations'_offset_above_their_layer's_anions_A": [null, 0.33, 0.33, 0.34, 0.34, 0.35, 0.35, null], "that_offset_in_the_bulk_A": [0.29, 0.29, 0.29, 0.29, 0.29, 0.29, 0.29, 0.29], "states_at_the_Fermi_level_per_eV_and_cation": [0.08, 0.0048, 0.00026, 1.9e-05, 4.5e-05, 0.0005, 0.005, 0.14], "cations'_mean_Bader_charge_e": [2.48, 2.65, 2.65, 2.65, 2.65, 2.66, 2.65, 2.35]}, "r²SCAN+rVV10_interfaces": {"bottom": {"outermost_cations_to_the_electrode's_first_plane_A": 2.8, "that_plane's_buckling_A": 0.12, "outermost_non-metals'_heights_beyond_those_cations_A": {"O": [1.36, 1.37]}, "contacts_from_the_film_to_the_electrode": [{"pair": "O–Re", "per_nm2": 22.9, "shortest_and_mean_A": [2.13, 2.18]}, {"pair": "Hf–Re", "per_nm2": 26.7, "shortest_and_mean_A": [2.9, 3.39]}], "Bader_charge_of_the_electrode's_nearer_half_e_per_nm2": 3.05, "outermost_non-metals'_mean_Bader_charges_e": {"O": -1.21}, "search": "PET-MAD relaxed 192 structures, and DFT tried 4. In J/m² over the chosen one they had 0.11, 0.04, 0.00, 0.09 in r²SCAN+rVV10, roughly, and -0.12, -0.10, 0.00, 0.06 on PET-MAD."}, "top": {"outermost_cations_to_the_electrode's_first_plane_A": 2.54, "that_plane's_buckling_A": 0.08, "outermost_non-metals'_heights_beyond_those_cations_A": {"O": [0.35, 0.36]}, "contacts_from_the_film_to_the_electrode": [{"pair": "O–Re", "per_nm2": 7.6, "shortest_and_mean_A": [2.17, 2.18]}, {"pair": "Hf–Re", "per_nm2": 30.6, "shortest_and_mean_A": [2.86, 3.2]}], "Bader_charge_of_the_electrode's_nearer_half_e_per_nm2": -1.23, "outermost_non-metals'_mean_Bader_charges_e": {"O": -1.23}, "search": "Of 192 structures relaxed on PET-MAD, no other was distinct and low enough to try in DFT."}}, "r²SCAN+rVV10_structure": {"formula": "O32Hf16Re24", "cell_A": [[0.0, 5.012, 0.0], [-5.221, 0.0, 0.0], [-1.79, -2.381, 33.881]], "atoms_x_y_z_A": "Re -4.35 1.90 -7.25; Re -1.74 1.89 -7.24; Re -3.04 4.42 -7.22; Re -0.43 4.40 -7.21; Re -0.45 1.00 -4.95; Re -4.35 3.48 -4.92; Re -3.06 1.00 -4.92; Re -1.76 3.50 -4.92; Re -0.44 4.41 -2.87; Re -3.06 4.46 -2.79; Re -1.74 1.85 -2.78; Re -4.37 1.80 -2.75; O -1.73 3.59 -1.37; O -4.36 3.49 -1.36; Hf -2.87 2.38 -0.01; Hf -0.25 4.75 0.01; O -1.96 0.71 0.65; O -4.57 1.41 0.67; O -1.31 3.33 1.17; O -3.92 3.81 1.18; Hf -2.51 4.74 2.49; Hf -5.12 2.41 2.50; O -0.74 0.68 3.12; O -3.35 1.45 3.13; O -4.05 3.79 3.71; O -1.44 3.36 3.71; Hf -2.85 2.41 5.01; Hf -0.24 4.74 5.01; O -4.62 1.46 5.62; O -2.01 0.68 5.62; O -3.92 3.79 6.24; O -1.30 3.35 6.24; Hf -2.49 4.74 7.52; Hf -5.11 2.42 7.52; O -3.33 1.47 8.12; O -0.72 0.67 8.12; O -4.03 3.80 8.75; O -1.42 3.35 8.75; Hf -0.23 4.74 10.02; Hf -2.84 2.42 10.03; O -4.63 1.48 10.61; O -2.02 0.66 10.61; O -3.92 3.80 11.27; O -1.31 3.35 11.27; Hf -2.48 4.74 12.53; Hf -5.10 2.42 12.53; O -3.29 1.51 13.06; O -0.68 0.64 13.06; O -4.01 3.82 13.78; O -1.40 3.34 13.78; Hf -2.86 2.41 15.01; Hf -0.25 4.75 15.01; O -4.68 1.53 15.46; O -2.07 0.61 15.46; O -3.98 3.84 16.34; O -1.37 3.33 16.34; Hf -2.48 4.74 17.48; Hf -5.10 2.42 17.48; O -0.77 0.71 17.83; O -3.38 1.44 17.84; Re -3.49 1.15 19.99; Re -0.89 1.02 20.00; Re -4.78 3.63 20.05; Re -2.18 3.53 20.06; Re -4.82 2.01 22.13; Re -0.90 4.53 22.19; Re -2.20 1.98 22.19; Re -3.50 4.55 22.20; Re -4.82 3.60 24.45; Re -2.22 3.59 24.46; Re -0.91 1.10 24.48; Re -3.53 1.11 24.48"}}, "run_times": ["r²SCAN+rVV10 relaxation of the film's bulk crystal in VASP (12 atoms): 678 s on 32 vCPUs (AMD EPYC).", "r²SCAN+rVV10, PBEsol, LDA, RPBE, TASK band edges of the film's bulk crystal in VASP (12 atoms): 100 s on 32 vCPUs (AMD EPYC).", "HSE06 band edges of the film's bulk crystal in VASP (12 atoms): 1,671 s on 32 vCPUs (AMD EPYC).", "r²SCAN+rVV10 Berry phases and PBEsol optical permittivity of the film's bulk crystal in VASP (12 atoms): 1,045 s on 32 vCPUs (AMD EPYC).", "r²SCAN+rVV10 relaxation of an electrode's bulk crystal in VASP (2 atoms): 252 s on 16 vCPUs (AMD EPYC).", "search for an interface's structure with the learned potential PET-MAD, 2 runs (48 atoms): 251 to 332 s each on 32 vCPUs (AMD EPYC, Intel Xeon).", "first relaxation of a capacitor with the learned potential PET-MAD, 5 runs (60 to 72 atoms): 14 to 20 s each on 8 vCPUs (AMD EPYC).", "r²SCAN+rVV10 relaxation of a capacitor in VASP, with steps from PET-MAD, 5 runs (60 to 72 atoms): 1,000 to 2,288 s each on 32 vCPUs (AMD EPYC, Intel Xeon).", "r²SCAN+rVV10 single point of a capacitor in VASP, with Bader charges by critic2 (72 atoms): 973 s on 32 vCPUs (AMD EPYC).", "PBEsol, LDA, RPBE single points of a capacitor in VASP (72 atoms): 703 s on 32 vCPUs (AMD EPYC).", "PBEsol single point of a capacitor in VASP (72 atoms): 641 s on 32 vCPUs (AMD EPYC).", "r²SCAN+rVV10 single point of a capacitor with spin in VASP (72 atoms): 1,149 s on 32 vCPUs (AMD EPYC).", "TASK single point of a capacitor in VASP (72 atoms): 499 s on 32 vCPUs (AMD EPYC).", "r²SCAN+rVV10 band edges and Berry phase of a crystal that repeats the film's middle in VASP (12 atoms): 76 s on 32 vCPUs (Intel Xeon)."]}